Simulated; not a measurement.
{"film": "amorphous MgAl₂O₄", "guest": "Ga", "charge": "+1", "method": "Plane-wave PAW DFT in our DFT code, at Γ, in fixed periodic cells with one added atom of the guest. Many starts were proposed by a learned potential, and r²SCAN found every structure here, with a cutoff of 330 eV, coarse grids and a held total spin. Energies are single points at those structures, with a free spin and the program's search for lower electronic states, in r²SCAN, r²SCAN+rVV10 and PBEsol at 570 eV, and in HSE06 and DD-PBE0 at 510 eV. (The cutoffs are smooth, and the program's warnings quote their upper ends, 10% higher.) Another method may prefer another site, spin or path than r²SCAN's. DD-PBE0 is PBE0 with 1/ε∞ of exact exchange, here 0.36. A full shell with a wide gap was tested for a magnetic state only in r²SCAN. There is no spin–orbit coupling, and no thermal or zero-point term. A cell's highest filled and lowest empty Kohn–Sham levels are given where they lie at the guest, shifted for its images, which can put them outside the gap.", "cells": "The film is modelled by 6 periodic cells, with no surface, which were chosen from 8 for a low energy and a wide gap. First the learned potential PET-MAD-S 1.6 quenched them from the melt at a median rate of about 60 K/ps, with springs to keep hot anions from pairing. r²SCAN, in an earlier build of our DFT code, then aged each by keeping whichever of over 100 local disturbances lowered it, and r²SCAN+rVV10 relaxed it to zero stress. This record uses 2 of them.", "check_against_measurements": "This film and charge haven't been checked. In the method's main check, which it missed, singly charged ions' barriers in SiO₂ and As₂Se₃ were about a quarter too low. Six looser comparisons were from 56% too low to 31% too high, and four disputed or doubtful measurements were missed by factors of 2 to 9.", "known_errors": "Cells' barriers scatter by a median 21% of their mean. A missed chain leaves a barrier too high, and a missed site too low. Searched twice as hard from another seed, 11 barriers under 2.8 eV moved by a mean of 7% (37% at worst). Higher ones are usually too high: 11 moved by a mean of 12% (39% at worst), mostly downwards. The RPA, at r²SCAN's structures, differed from 113 full shells' barriers by a mean of 4%, and VASP's r²SCAN from 14 barriers by 1%. In cells four times as large, 9 barriers at charge +1 moved by a mean of 1.4%, and 3 other saddles weren't found again. Real films have rarer and deeper traps, and other defects, than a few small cells do.", "film_alone": {"atoms_in_a_cell": {"Al": 30, "Mg": 15, "O": 60}, "density_g_per_cm3": 3.11, "r²SCAN_permittivity_at_Γ_as_a_median_of_three_cells": {"static": 8.49, "optical": 2.79}, "gap_at_Γ_eV": {"r²SCAN": 4.29, "r²SCAN+rVV10": 4.22, "PBEsol": 3.54, "HSE06": 5.33, "DD-PBE0": 7.17}}, "definitions": "A cell's barrier is the highest top on the lowest chain of hops found that takes the guest from its lowest site to a site at least 10 Å away, and counts from the lowest site. The search, in r²SCAN, pulled the guest from the low sites in many directions, ran elastic bands between some of them, converged the saddles that mattered, and relaxed to both sides of each. The other methods were run only at the first site and r²SCAN's one or two highest tops, so they can miss their own highest. It's that atom's own barrier, with no field and no other defect. The charge is the whole cell's, and the barrier has no correction for its images. The film's strain energy is that of its atoms as they stand, with the guest taken away, over the untouched film. Its lasting change compares the last site with the first, each emptied and relaxed. Two of the film's atoms count as bonded up to 0.33 Å over their covalent radii's sum, unless both are Si, Ge, B or P and they share two or more N, O or C neighbours. A bond is listed as broken or made only if their distance also changes by over 0.5 Å, and a metal's contacts with metals, Si or Ge aren't listed.", "this_charge's_mean_energy_over_the_stablest_at_mid-gap_eV": {"r²SCAN": 0.0, "HSE06": 0.61}, "mean_barrier_eV": {"r²SCAN": 2.59, "r²SCAN+rVV10": 2.61, "PBEsol": 2.48, "HSE06": 2.59, "DD-PBE0": 2.57}, "methods_spread_percent_of_r²SCAN's": 5, "methods_agree_on_the_cells'_order": false, "rates": {"about": "log₁₀ of the rate a second of such a move, from each method's mean barrier, with an assumed prefactor of 10¹³ a second, no field, and the film and the charge unchanged. An error of 0.2 eV is 1.5 powers of ten at 400 °C.", "100 °C": {"r²SCAN": -22.0, "r²SCAN+rVV10": -22.3, "PBEsol": -20.5, "HSE06": -22.0, "DD-PBE0": -21.7, "r²SCAN's_slowest_and_fastest_cells": [-22.3, -21.7]}, "400 °C": {"r²SCAN": -6.4, "r²SCAN+rVV10": -6.5, "PBEsol": -5.6, "HSE06": -6.4, "DD-PBE0": -6.2, "r²SCAN's_slowest_and_fastest_cells": [-6.6, -6.2]}}, "by_cell": {"cell 1": {"search": "4 paths that a learned potential proposed, 215 pulls and 10 bands met 93 sites and 20 converged saddles, in 7,684 force calls, of which the last 3,812 gained little or nothing.", "barrier_eV": {"r²SCAN": 2.57, "r²SCAN+rVV10": 2.6, "PBEsol": 2.6, "HSE06": 2.53, "DD-PBE0": 2.47}, "r²SCAN": {"lowest_site": {"film's_bonds_changed": {"made": {"Mg–O": 1}}, "neighbours_Å": "O 1.97, O 2.08, O 2.44, Al 2.52", "guest's_Bader_charge_e": 0.69, "cell's_moment_μB": 0, "highest_filled_level": {"over_the_film's_valence_edge_eV": 0.83, "share_on_the_guest": 0.37}, "film's_strain_energy_eV": 1.23, "atoms_within_3.6_Å_of_the_guest_xyz": "O -0.87 -0.71 1.62; O -1.81 -0.55 -0.87; O 0.45 2.39 0.20; Al 2.42 -0.56 -0.40; O 2.34 -0.55 1.50; O 1.61 -2.35 -0.33; Al -2.14 -1.75 0.79; Al -0.86 2.61 -0.99; Al -1.33 -0.24 -2.71; O -1.42 1.51 -2.25; O 1.99 -0.79 -2.20; Mg 0.96 -1.60 2.46; Al -3.03 0.64 -0.39; O 2.84 1.18 -0.77; O -2.35 2.18 0.11; Al -1.17 0.31 3.09; Al 1.04 -2.36 -2.19; Al 2.20 2.62 -0.07; O -0.69 -1.92 -2.82; O -1.64 -3.13 -0.21; Mg 2.11 1.27 -2.61"}, "highest_top": {"distance_from_the_lowest_site_Å": 6.1, "film's_bonds_changed_since_then": {"broken": {"Al–O": 3, "Mg–O": 1}, "made": {"Al–O": 2, "Mg–O": 2}}, "neighbours_Å": "O 1.82, O 2.09, Al 2.42, Mg 2.62", "guest's_Bader_charge_e": 0.65, "cell's_moment_μB": 0, "highest_filled_level": {"over_the_film's_valence_edge_eV": 1.38, "share_on_the_guest": 0.36}, "film's_strain_energy_eV": 3.79, "atoms_within_3.6_Å_of_the_guest_xyz": "O 0.89 -1.53 -0.43; O 0.55 -0.26 2.00; Al -1.93 1.14 0.92; O -2.04 0.60 -1.36; Mg 1.29 1.58 1.65; Al 1.89 -1.46 1.20; O 2.59 0.39 0.55; O -2.36 -0.64 1.10; Al 1.36 -1.30 -2.12; O -0.78 2.54 0.96; O -0.08 -0.60 -2.84; Al -1.94 -1.01 -2.16; Al -1.53 2.11 -2.07; Al -0.52 0.32 3.34; O -1.95 1.20 2.75; O 0.87 -2.88 1.95"}, "hops": [{"top_eV": 2.18, "neighbours_at_the_top_Å": "O 1.85, O 2.34, O 2.41, Mg 2.55, Mg 2.61", "next_site_eV": 0.6, "neighbours_there_Å": "O 1.82, O 2.22, Mg 2.64, Mg 2.75, Mg 2.87", "guest_moves_Å": 4.0, "film's_largest_move_Å": 2.3, "lesser_sites_passed": 5}, {"top_eV": 2.53, "neighbours_at_the_top_Å": "O 1.93, O 2.00, O 2.15, O 2.28, Al 2.67, Al 2.68", "next_site_eV": 1.32, "neighbours_there_Å": "O 1.95, O 1.95, O 2.20, Al 2.50", "guest_moves_Å": 3.0, "film's_largest_move_Å": 2.2, "lesser_sites_passed": 1}, {"top_eV": 2.57, "neighbours_at_the_top_Å": "O 1.82, O 2.09, Al 2.42, Mg 2.62", "next_site_eV": 0.87, "neighbours_there_Å": "O 1.94, O 2.14, O 2.48, Mg 2.78", "guest_moves_Å": 2.7, "film's_largest_move_Å": 0.5, "lesser_sites_passed": 1}, {"top_eV": 1.49, "neighbours_at_the_top_Å": "O 2.13, O 2.21, O 2.28, O 2.40, Al 2.63", "next_site_eV": 0.5, "neighbours_there_Å": "O 2.01, O 2.01, Al 2.60", "guest_moves_Å": 0.7, "film's_largest_move_Å": 1.1}, {"top_eV": 1.31, "neighbours_at_the_top_Å": "O 1.90, O 1.91, Al 2.82, Mg 3.16", "next_site_eV": 0.63, "neighbours_there_Å": "O 1.90, O 1.91, O 2.17, Al 2.44, Mg 2.92", "guest_moves_Å": 3.0, "film's_largest_move_Å": 1.4, "lesser_sites_passed": 2}, {"top_eV": 2.16, "neighbours_at_the_top_Å": "O 1.84, O 2.04, Al 2.42, Al 2.90", "next_site_eV": 2.05, "neighbours_there_Å": "O 1.93, O 2.09, O 2.17, Al 2.58", "guest_moves_Å": 1.6, "film's_largest_move_Å": 1.4}], "film's_bonds_changed_at_the_end": {"broken": {"Al–O": 2, "Mg–O": 3}, "made": {"Al–O": 1, "Mg–O": 4}}, "lasting_change_in_the_film_eV": 0.04}}, "cell 2": {"search": "196 pulls and 14 bands met 59 sites and 16 converged saddles, in 5,591 force calls, of which the last 4,035 gained little or nothing.", "barrier_eV": {"r²SCAN": 2.62, "r²SCAN+rVV10": 2.61, "PBEsol": 2.36, "HSE06": 2.64, "DD-PBE0": 2.66}, "r²SCAN": {"lowest_site": {"film's_bonds_changed": "none", "neighbours_Å": "O 2.22, O 2.28", "guest's_Bader_charge_e": 0.76, "cell's_moment_μB": 0, "highest_filled_level": {"over_the_film's_valence_edge_eV": 0.32, "share_on_the_guest": 0.45}, "film's_strain_energy_eV": 0.61, "atoms_within_3.6_Å_of_the_guest_xyz": "O 1.44 1.68 -0.07; O -0.07 0.72 2.16; O -1.15 0.14 -2.54; O -2.67 0.94 -0.17; Mg 1.91 1.25 1.92; O 1.51 0.30 -2.60; O 0.12 -2.52 -1.93; Al -1.28 -0.39 2.91; O 2.67 -1.67 -0.65; Al 2.37 1.42 -1.64; Mg -3.10 -1.00 0.10; O 0.83 -3.00 0.98; Al -2.47 1.07 -1.90; O -2.35 -1.42 1.88; Al -1.20 -1.62 -2.67; Al 2.37 -2.20 1.09; O 3.12 -0.46 1.45; Mg 1.83 -1.69 -2.47; Al 0.92 3.40 -0.04; O -2.56 -1.98 -1.50"}, "highest_top": {"distance_from_the_lowest_site_Å": 6.0, "film's_bonds_changed_since_then": {"broken": {"Al–O": 1, "Mg–O": 4}, "made": {"Al–O": 2, "Mg–O": 4}}, "neighbours_Å": "O 1.92, O 1.99, Mg 2.48", "guest's_Bader_charge_e": 0.69, "cell's_moment_μB": 0, "highest_filled_level": {"over_the_film's_valence_edge_eV": 0.47, "share_on_the_guest": 0.4}, "film's_strain_energy_eV": 3.43, "atoms_within_3.6_Å_of_the_guest_xyz": "O -0.01 -0.96 1.66; O 1.78 0.65 0.61; Mg 0.54 1.32 -2.02; O 0.64 -2.30 -0.69; Al 1.57 -0.25 2.08; Mg -1.96 -0.42 2.01; O -1.09 1.50 2.20; O -2.91 0.29 0.27; O -1.23 0.66 -2.60; Al -2.54 0.83 -1.42; O 1.02 -0.51 -2.86; Al 1.89 -1.69 -1.83; Al -0.10 -2.80 1.52; Al -0.70 -1.01 -3.21; O 0.01 3.37 -0.85; O -1.98 -1.90 -2.22; O 3.23 -1.24 -0.84; O -1.94 -2.62 1.44; Al 3.17 1.68 0.18"}, "hops": [{"top_eV": 2.02, "neighbours_at_the_top_Å": "O 1.87, O 2.08, Al 2.62", "next_site_eV": 1.51, "neighbours_there_Å": "O 1.96, O 2.24, O 2.43, O 2.46, Al 2.57, Mg 2.70", "guest_moves_Å": 4.8, "film's_largest_move_Å": 0.6, "lesser_sites_passed": 1}, {"top_eV": 2.31, "neighbours_at_the_top_Å": "O 1.98, O 2.03, O 2.37, Mg 2.56, Al 2.77", "next_site_eV": 2.13, "neighbours_there_Å": "O 1.96, O 2.02, O 2.09, Mg 2.59, Al 2.84", "guest_moves_Å": 1.0, "film's_largest_move_Å": 1.2, "lesser_sites_passed": 1}, {"top_eV": 2.62, "neighbours_at_the_top_Å": "O 1.92, O 1.99, Mg 2.48", "next_site_eV": 1.63, "neighbours_there_Å": "O 1.89, O 1.99, O 2.17, O 2.45, Mg 2.51", "guest_moves_Å": 2.7, "film's_largest_move_Å": 1.2, "lesser_sites_passed": 3}, {"top_eV": 2.27, "neighbours_at_the_top_Å": "O 1.99, Mg 2.74, Al 2.74, Mg 2.91", "next_site_eV": 1.3, "neighbours_there_Å": "O 2.02, O 2.03, O 2.12, Mg 2.69, Mg 2.92", "guest_moves_Å": 3.5, "film's_largest_move_Å": 0.7, "lesser_sites_passed": 1}], "film's_bonds_changed_at_the_end": {"broken": {"Mg–O": 5}, "made": {"Al–O": 1, "Mg–O": 2}}, "lasting_change_in_the_film_eV": 0.07}}}, "doubts": ["Some of these results are doubtful; see the notes after them."], "notes_on_the_results": {"doubts": ["In cell 1 the guest leaves the film damaged, so a lower way probably exists, which may be a collective one."]}, "run_times": ["further relaxations at one charge, in r²SCAN at the searches' cutoff, in our DFT code, 2 runs (106 atoms): 57 to 59 s each on one H100.", "a stretch of the search for hops, in r²SCAN at the searches' cutoff, in our DFT code, 3 runs (106 atoms): 327 to 599 s each on one H100.", "searches for saddles and their ends with a learned potential, and not DFT, 2 runs (106 atoms): 216 to 449 s each on one shared H100.", "saddles from proposed paths, in r²SCAN at the searches' cutoff, in our DFT code (106 atoms): 95 s on one H100.", "bands that could complete a lower chain, in r²SCAN at the searches' cutoff, in our DFT code, 2 runs (106 atoms): 28 to 44 s each on one H100.", "single points in r²SCAN, with the search for lower states, in our DFT code, 8 runs (105 to 106 atoms): 76 to 301 s each on 8 vCPUs (AMD EPYC 9755).", "single points in r²SCAN, then r²SCAN+rVV10, then PBEsol, with the search for lower states, in our DFT code, 5 runs (106 atoms): 60 to 81 s each on 8 vCPUs (AMD EPYC 9755).", "single points in HSE06, then DD-PBE0, with the search for lower states, in our DFT code, 5 runs (106 atoms): 14 to 23 s each on one H100.", "relaxations of the film with the guest taken out, in r²SCAN at the searches' cutoff, in our DFT code, 2 runs (105 atoms): 223 to 272 s each on 4 vCPUs (AMD EPYC 9755)."]}